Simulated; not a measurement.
{"material": "amorphous SiO₂/largely crystalline HfO₂ with an oxide layer of 75% La and 25% Dy", "family": "dipole layers between amorphous silica and largely crystalline hafnia", "design": {"dopant": "La", "codopant": "Dy", "share": 25}, "added_cations_1e14_per_cm2": {"Dy": 1.81, "La": 5.44}, "method": "Learned potentials made this structure. NEP89 quenched the two films, and PET-MAD relaxed them, and then, with every mass set to 25 u, melted the middle of the stack at 5000 K, held it at 3200 K for 4.5 ps, cooled it to 1400 K in 9 ps and then to 100 K, and relaxed it. r²SCAN in our DFT code at 500 eV (PAW, Γ point, dipole correction) then relaxed it for up to 12 steps, towards 0.12 eV/Å. Atoms tagged 0 stayed where the potentials put them, and those tagged 2 moved as one body. The undoped stacks' and crystalline oxides' values were calculated beforehand in our DFT code, with the same PAW files. A threshold shift is the vacuum step of a blank, which is the same stack with a layer of HfO₂, less this stack's. The learned potential is poor for open 4f shells, so it melted Y in place of Dy, and only the DFT relaxation tells the two apart. There Dy is trivalent, with its 4f electrons held in the core, so their levels are left out of the gap.", "check_against_measurements": "This method missed its check: for six elements, differences between mean shifts were 0.32 V off, where 0.25 was allowed and predicting no change gives 0.44. That supports a large change's direction, and not its size. The other quantities are unchecked. Measured with Dy alone, in other stacks: about −0.25 V from a 1 nm cap, of which an unknown share reached the interface (Van Elshocht et al., Journal of Vacuum Science and Technology B 27, 209, 2009).", "limits": "There is no silicon channel, gate metal or fixed charge, and the layer was put at the interface by hand. The potentials have no explicit long-range electrostatics. PET-MAD's energies favour large dipoles more than r²SCAN's do, so it probably exaggerates differences between layers. The slab's free faces can set its gap. The melt's height is fixed by an assumed volume for each oxide, which the added thickness mostly repeats.", "note": "This is one small glass. Its step scatters from glass to glass by 0.6 to 1.2 V, depending on the layer, so only the mean of many is a prediction. A state's shares are as our DFT code divides it among the atoms, and another division would give other shares.", "caution": "Some of these results are doubtful; see the notes after them.", "zero_of_the_shifts": "The blank only adds HfO₂ to HfO₂, which should shift nothing, yet its vacuum step lies 0.26 ± 0.05 V from that of the stack with no layer, for an unknown cause. So the zero of these shifts is unsure by about that much, and those from the blank were mostly more negative than the measured ones.", "threshold_shift_of_all_cells_V": {"mean": -0.62, "standard_error": 0.06, "cells": 127, "mean_from_the_stack_with_no_layer": -0.359}, "r2SCAN": {"vacuum_step_hafnia_less_silica_eV": 0.524, "slab_gap_eV": 3.025, "highest_filled_state_shares": {"O": 0.94, "Si": 0.0, "Hf": 0.03, "La": 0.02, "Dy": 0.01}, "lowest_empty_state_shares": {"O": 0.57, "Si": 0.41, "Hf": 0.0, "La": 0.0, "Dy": 0.01}, "threshold_shift_V": -2.315, "largest_force_left_eV_per_angstrom": 0.31, "dopants": {"Dy": {"effective_coordination_number": 5.31, "oxygen_bond_angstrom": 2.238, "share_of_its_oxygens_on_Si": 0.64, "share_of_its_oxygens_on_Hf": 0.45}, "La": {"effective_coordination_number": 5.46, "oxygen_bond_angstrom": 2.436, "share_of_its_oxygens_on_Si": 0.55, "share_of_its_oxygens_on_Hf": 0.48}}, "Si_O_Si_bridges": 38, "oxygens_on_one_Si": 18, "O_O_bonds": 0}, "structure_from_the_learned_potentials": {"cell_angstrom": [10.5, 10.5, 29.0], "elements": "O O Si O Si O Si O O O O Si O Si O O Si O O O O O O Si O O O O Si O O O Si Si Si O O Si O O Si O Si O O Si Si O O Si O Si Si O Si Si O O O O O O O O O O O Si O O Si Si Hf O O Hf O Hf Hf O O O O O O Hf O Hf O O O O O Hf Hf O Hf Hf O O Hf Hf O O Hf Hf Hf O O Hf O Hf O O O O O O Hf Hf O O O Hf O Hf O O O O O O O O O O O O Hf O O O Hf Hf O La O O O O Dy O La O O O La La Dy O La O O La", "tags": "11100011000100101010111111001111011110100100110001010000101110011011010122222211221222221121222212211121121121211122221212121121112111112112112111111111111111111111", "positions_angstrom": [[6.998, 1.016, 11.512], [3.524, 5.578, 9.735], [0.565, 6.215, 10.642], [10.055, 2.446, 8.819], [4.059, 4.326, 5.868], [10.076, 6.903, 7.66], [3.352, 6.201, 11.256], [6.357, 0.209, 13.839], [9.13, 8.247, 5.782], [6.52, 6.773, 7.623], [8.006, 0.011, 5.714], [4.522, 8.854, 10.544], [5.602, 4.932, 5.803], [1.937, 6.441, 5.561], [1.173, 7.344, 9.6], [5.473, 0.71, 6.451], [0.052, 8.881, 15.327], [7.048, 4.171, 7.855], [9.392, 4.729, 14.232], [9.766, 10.467, 7.567], [8.979, 0.356, 10.008], [5.564, 7.966, 9.711], [3.973, 9.85, 9.339], [2.837, 0.421, 9.072], [4.893, 3.391, 9.263], [0.113, 4.847, 9.89], [3.003, 5.303, 5.023], [2.064, 6.485, 7.186], [8.47, 0.283, 11.553], [3.699, 5.544, 15.44], [2.143, 3.323, 9.256], [4.453, 1.657, 12.555], [3.913, 1.186, 6.295], [8.351, 7.592, 11.298], [6.436, 3.805, 9.298], [4.355, 5.499, 12.244], [1.782, 5.927, 11.676], [9.46, 9.825, 6.077], [7.242, 3.97, 10.592], [7.665, 1.368, 7.908], [1.809, 9.397, 5.818], [8.037, 7.666, 9.678], [6.841, 5.403, 6.8], [6.835, 9.361, 7.827], [7.467, 6.752, 12.36], [0.589, 3.252, 9.897], [6.793, 7.977, 8.682], [0.389, 10.054, 5.293], [3.007, 0.001, 5.585], [4.957, 9.418, 16.136], [3.948, 2.685, 5.576], [3.447, 4.201, 8.921], [1.074, 7.456, 8.021], [0.328, 6.162, 5.256], [9.141, 1.09, 8.583], [9.542, 6.713, 6.134], [1.161, 9.309, 14.224], [3.537, 4.511, 7.349], [4.116, 8.838, 17.416], [5.133, 9.721, 11.728], [0.644, 2.718, 11.383], [3.166, 1.264, 7.74], [1.465, 8.93, 7.381], [9.499, 0.81, 12.639], [3.457, 7.831, 11.154], [2.218, 7.992, 5.056], [9.826, 6.913, 11.388], [5.663, 0.632, 12.423], [8.254, 5.712, 6.02], [1.73, 0.564, 10.116], [6.946, 0.243, 6.957], [9.739, 5.732, 15.492], [9.755, 8.784, 23.54], [2.751, 2.286, 21.971], [8.0, 4.69, 23.967], [8.003, 0.876, 22.452], [9.749, 2.288, 21.968], [4.502, 0.876, 22.455], [2.688, 2.385, 19.771], [7.943, 1.216, 20.124], [2.751, 7.534, 21.955], [1.003, 9.928, 23.972], [4.45, 1.099, 20.399], [8.006, 9.932, 23.973], [9.753, 5.007, 22.152], [6.253, 8.785, 23.544], [6.251, 10.261, 22.163], [1.004, 6.122, 22.435], [2.568, 6.324, 18.106], [8.044, 3.843, 20.115], [4.499, 9.932, 23.977], [0.816, 8.82, 16.797], [9.758, 7.534, 21.952], [2.753, 3.54, 23.553], [6.252, 3.543, 23.548], [8.0, 2.246, 23.924], [0.746, 10.353, 18.296], [9.751, 3.541, 23.55], [9.754, 10.261, 22.156], [1.036, 3.662, 19.978], [4.684, 10.299, 18.896], [8.029, 5.261, 18.409], [4.504, 2.244, 23.928], [9.897, 6.371, 18.438], [6.108, 7.558, 19.845], [1.003, 0.875, 22.45], [9.709, 2.582, 19.863], [1.068, 6.324, 20.322], [1.002, 7.486, 23.911], [9.961, 7.728, 19.834], [1.003, 4.684, 23.968], [2.816, 1.797, 16.358], [9.352, 9.324, 18.764], [6.339, 6.444, 18.227], [6.253, 5.008, 22.147], [8.005, 7.492, 23.906], [6.248, 2.287, 21.968], [2.754, 5.005, 22.154], [2.8, 7.423, 19.835], [8.003, 6.125, 22.433], [9.702, 3.823, 18.151], [4.504, 4.689, 23.969], [8.028, 6.71, 20.218], [2.752, 8.783, 23.543], [0.961, 1.081, 20.236], [7.877, 0.222, 18.149], [0.998, 2.241, 23.925], [4.402, 3.496, 19.609], [2.106, 2.309, 14.537], [6.418, 3.451, 14.012], [6.255, 7.538, 21.954], [4.305, 8.776, 20.1], [8.389, 5.682, 16.401], [1.297, 8.789, 19.558], [6.585, 9.362, 19.122], [6.522, 9.787, 16.463], [4.506, 7.491, 23.906], [4.495, 6.282, 20.301], [6.299, 2.694, 19.761], [2.752, 10.259, 22.159], [4.463, 2.977, 16.06], [2.295, 3.329, 17.776], [4.503, 6.124, 22.433], [0.958, 5.001, 18.38], [8.268, 9.135, 11.883], [1.315, 0.902, 12.703], [2.85, 0.764, 18.36], [9.129, 9.623, 15.336], [4.235, 0.368, 15.845], [4.909, 8.329, 14.966], [6.183, 1.721, 15.527], [6.024, 1.257, 18.283], [4.562, 4.84, 17.569], [0.558, 5.122, 16.273], [8.036, 1.536, 16.516], [0.987, 0.937, 16.54], [4.002, 3.832, 13.802], [2.66, 7.381, 15.682], [7.737, 4.532, 12.814], [6.634, 3.81, 18.043], [7.346, 8.65, 14.364], [10.148, 7.254, 14.988], [9.742, 1.26, 18.304], [9.947, 2.587, 16.116]]}, "structure_after_r2SCAN": {"cell_angstrom": [10.5, 10.5, 29.0], "elements": "O O Si O Si O Si O O O O Si O Si O O Si O O O O O O Si O O O O Si O O O Si Si Si O O Si O O Si O Si O O Si Si O O Si O Si Si O Si Si O O O O O O O O O O O Si O O Si Si Hf O O Hf O Hf Hf O O O O O O Hf O Hf O O O O O Hf Hf O Hf Hf O O Hf Hf O O Hf Hf Hf O O Hf O Hf O O O O O O Hf Hf O O O Hf O Hf O O O O O O O O O O O O Hf O O O Hf Hf O La O O O O Dy O La O O O La La Dy O La O O La", "tags": "11100011000100101010111111001111011110100100110001010000101110011011010122222211221222221121222212211121121121211122221212121121112111112112112111111111111111111111", "positions_angstrom": [[6.665, 1.027, 11.139], [3.439, 5.516, 9.706], [0.489, 6.235, 10.65], [10.055, 2.446, 8.819], [4.059, 4.326, 5.868], [10.076, 6.903, 7.66], [3.317, 6.172, 11.2], [5.777, 0.422, 13.506], [9.13, 8.247, 5.782], [6.52, 6.773, 7.623], [8.006, 0.011, 5.714], [4.428, 8.771, 10.394], [5.602, 4.932, 5.803], [1.937, 6.441, 5.561], [1.141, 7.342, 9.604], [5.473, 0.71, 6.451], [-0.875, 8.644, 14.778], [7.048, 4.171, 7.855], [8.57, 4.476, 13.61], [9.766, 10.467, 7.567], [8.953, 0.426, 10.039], [5.49, 7.89, 9.602], [3.846, 9.797, 9.262], [2.753, 0.423, 9.048], [4.834, 3.323, 9.183], [0.091, 4.869, 9.872], [3.003, 5.303, 5.023], [2.064, 6.485, 7.186], [8.139, 0.38, 11.464], [2.832, 5.367, 14.77], [2.081, 3.294, 9.169], [3.951, 1.538, 11.705], [3.913, 1.186, 6.295], [8.278, 7.668, 11.257], [6.369, 3.736, 9.239], [4.394, 5.469, 12.122], [1.743, 5.904, 11.686], [9.46, 9.825, 6.077], [7.091, 3.968, 10.568], [7.665, 1.368, 7.908], [1.809, 9.397, 5.818], [8.058, 7.727, 9.622], [6.841, 5.403, 6.8], [6.835, 9.361, 7.827], [7.184, 6.876, 12.115], [0.56, 3.274, 9.867], [6.793, 7.977, 8.682], [0.389, 10.054, 5.293], [3.007, 0.001, 5.585], [3.887, 9.284, 15.424], [3.948, 2.685, 5.576], [3.401, 4.144, 8.892], [1.074, 7.456, 8.021], [0.328, 6.162, 5.256], [9.141, 1.09, 8.583], [9.542, 6.713, 6.134], [0.222, 9.106, 13.666], [3.537, 4.511, 7.349], [3.027, 8.669, 16.669], [5.087, 9.588, 11.579], [0.712, 2.732, 11.331], [3.166, 1.264, 7.74], [1.465, 8.93, 7.381], [8.958, 1.076, 12.644], [3.367, 7.778, 11.04], [2.218, 7.992, 5.056], [9.764, 6.992, 11.372], [5.276, 0.706, 12.007], [8.254, 5.712, 6.02], [1.463, 0.432, 9.869], [6.946, 0.243, 6.957], [8.88, 5.498, 14.849], [8.77, 8.507, 22.832], [1.766, 2.01, 21.263], [7.015, 4.414, 23.259], [7.019, 0.6, 21.744], [8.765, 2.012, 21.26], [3.517, 0.6, 21.747], [1.718, 2.14, 19.132], [6.954, 0.954, 19.443], [1.767, 7.258, 21.247], [0.018, 9.652, 23.264], [3.491, 0.82, 19.695], [7.021, 9.656, 23.265], [8.769, 4.73, 21.444], [5.269, 8.509, 22.836], [5.267, 9.985, 21.455], [0.02, 5.846, 21.727], [1.565, 6.102, 17.414], [7.05, 3.595, 19.374], [3.515, 9.655, 23.27], [-0.085, 8.589, 16.215], [8.773, 7.258, 21.244], [1.769, 3.263, 22.845], [5.268, 3.266, 22.84], [7.016, 1.97, 23.216], [-0.195, 10.118, 17.677], [8.767, 3.264, 22.842], [8.77, 9.984, 21.448], [0.023, 3.398, 19.341], [3.742, 10.022, 18.199], [7.064, 4.985, 17.66], [3.52, 1.968, 23.22], [8.903, 6.111, 17.721], [5.144, 7.279, 19.145], [0.018, 0.599, 21.742], [8.731, 2.343, 19.157], [0.079, 6.041, 19.609], [0.018, 7.21, 23.203], [8.974, 7.442, 19.138], [0.019, 4.408, 23.26], [1.848, 1.619, 15.836], [8.391, 9.04, 18.099], [5.394, 6.206, 17.493], [5.268, 4.731, 21.439], [7.021, 7.216, 23.198], [5.264, 2.011, 21.26], [1.77, 4.728, 21.446], [1.8, 7.179, 19.146], [7.019, 5.849, 21.725], [8.733, 3.554, 17.41], [3.52, 4.412, 23.261], [7.047, 6.415, 19.51], [1.768, 8.507, 22.835], [0.032, 0.814, 19.566], [6.964, -0.068, 17.528], [0.014, 1.965, 23.217], [3.457, 3.238, 18.973], [1.253, 2.117, 13.99], [5.454, 3.262, 13.683], [5.27, 7.261, 21.246], [3.33, 8.5, 19.368], [7.449, 5.496, 15.64], [0.304, 8.531, 18.931], [5.626, 9.096, 18.481], [5.437, 9.56, 15.876], [3.522, 7.215, 23.198], [3.515, 6.014, 19.563], [5.328, 2.434, 19.074], [1.768, 9.983, 21.451], [3.404, 2.861, 15.51], [1.339, 3.125, 17.214], [3.519, 5.847, 21.726], [-0.04, 4.726, 17.724], [8.086, 9.232, 11.771], [0.796, 0.602, 12.354], [1.894, 0.532, 17.71], [8.189, 9.328, 14.881], [3.268, 0.273, 15.15], [3.85, 8.284, 14.182], [5.238, 1.688, 15.27], [5.066, 1.012, 17.597], [3.567, 4.676, 16.998], [-0.317, 4.878, 15.625], [7.184, 1.24, 15.935], [0.032, 0.719, 15.89], [3.103, 3.629, 13.288], [1.64, 7.112, 15.044], [6.626, 4.667, 12.638], [5.66, 3.519, 17.259], [6.334, 8.614, 13.807], [9.375, 7.012, 14.396], [8.808, 0.964, 17.707], [8.979, 2.242, 15.157]]}, "notes_on_the_results": {"known_limit": "Where our DFT code holds a lanthanide's 4f shell in the core, it uses pslibrary's PAW files with an added f projector. That projector was set by agreement with VASP, so a repeat in VASP isn't wholly independent. "}, "run_times": ["melt and quench of 2 cells with the learned potential PET-MAD, 64 runs (164 atoms): 2,838 to 6,521 s each on 4 vCPUs (AMD EPYC, Intel Xeon).", "r²SCAN relaxation in our DFT code, 127 runs (164 atoms): 148 to 838 s each on 16 vCPUs (AMD EPYC, Intel Xeon).", "HSE06 single point in our DFT code, 4 runs (164 atoms): 502 to 893 s each on 16 vCPUs (AMD EPYC, Intel Xeon)."]}